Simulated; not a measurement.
{"formula": "Sc2SbTe", "space_group": "P4/mmm", "property": "surface energy and work function", "of": {"face": "(1 1 0)", "termination": "Sc2SbTe, with Sc2SbTe at 2.93 Å beneath it as cut"}, "method": {"name": "r²SCAN+rVV10 on a slab", "program": "dft", "known_error": "In our r²SCAN tests, work functions were 0.2 eV too low on average and up to 0.7 (37 faces of 16 crystals), and five elements' mean surface energies within 21% of measurement; compounds' are untested."}, "notes": ["The surface stress is rough: in our test on one face of a metal, it went from 0.8 to 1.9 N/m with the mesh and the thickness.", "The cut breaks 5.8 Sc–Sb (2.93 Å) and 5.8 Sc–Te (2.93 Å) bonds per nm², for the two new faces together.", "The slab is bare and stoichiometric. A learned potential (PET-OMat) chose its cut and starting positions, from which r²SCAN+rVV10 relaxed it. A reconstruction may have been missed, and no other thickness was tried.", "The values leave out spin–orbit coupling."], "caution": "The crystal's structure or ground state is in some doubt; see the notes after the results.", "values": {"surface_energy_J_per_m2": 0.63, "work_function_eV": 3.59, "tensile_surface_stress_averaged_over_directions_N_per_m": 1.7, "outer_atoms_move_out_from_slab_middle_A": {"Sc": -0.18, "Sb": 0.18, "Te": 0.23}}, "structure": {"cell": {"a": 4.141, "c": 5.853}, "sites": [["Sc", "1a", 0, 0, 0], ["Sc", "1d", 0.5, 0.5, 0.5], ["Sb", "1b", 0, 0, 0.5], ["Te", "1c", 0.5, 0.5, 0]], "relaxed_in": "r²SCAN+rVV10", "starting_structure": "a calculated one from the Alexandria database", "slab": {"atoms": 20, "thickness_A": 14.6, "surface_cell": {"a": 5.85, "b": 5.86, "gamma": 90.0}}}, "ground_state": {"method": "r²SCAN+rVV10", "program": "dft", "energy_above_hull_meV_per_atom": 40, "magnetic_order": "none"}, "notes_on_the_results": {"notes": ["The remaining notes are on the crystal's structure and ground state.", "The crystal lies 40 meV per atom above another structure of this formula, one built by analogy with a form of Sc₂CTe, in space group P6_3/mmc."]}, "run_times": {"this_property": ["The learned potential PET-OMat, first guess at the structure, which DFT may not use (4 atoms): 7 s on 4 vCPUs (AMD EPYC).", "The learned potential PET-OMat, screening and relaxations of candidate slabs, 3 runs (at most 112 atoms): from 18 s (1 face) to 1.7 min (12 faces) on 16 vCPUs, summing to 2.5 min.", "r²SCAN+rVV10 relaxation in a fixed cell, 4 runs (cell with vacuum): from 14 s (12 atoms, 81 k-points, 4 steps) to 66 s (32 atoms, 35 k-points, 5 steps) on 16 vCPUs (Intel Xeon), summing to 2.4 min.", "r²SCAN+rVV10 single point, 5 runs: from 9 s (12 atoms, 196 k-points, cell with vacuum) to 54 s (32 atoms, 70 k-points, cell with vacuum) on 16 vCPUs, summing to 2.8 min.", "r²SCAN+rVV10 single point, 2 runs (4 atoms): 19 s (2,352 k-points) and 47 s (2,300 k-points) on 4 vCPUs (Intel Xeon).", "Together these used 2.1 vCPU-hours.", "These runs were for 4 cuts of its faces together."]}}